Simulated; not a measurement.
{"material": "NiAs₂ on c-BN(001)", "family": "contacts to nitride semiconductors", "design": {"semiconductor": "c-BN", "face": "(001)", "contact": "NiAs2"}, "name": "NiAs₂ on c-BN(001)", "semiconductor": "c-BN", "semiconductor_face": "(001)", "contact": "NiAs2", "contact_structure": "relaxed from COD 9012572", "contact_space_group": "Pnnm", "spin": "none, so any magnetic order is left out", "terminating_element": null, "segregated_element": null, "method": "Periodic cells of alternating semiconductor and contact, each with two interfaces and its own orientation of the contact, which takes the strain. The learned potential PET-MAD chose each cell's endings and arrangement. Our DFT code then relaxed all but the semiconductor's middle in r²SCAN (PAW, 480 eV). A barrier joins r²SCAN's Fermi level to the bulk's HSE06 band edges through the electrostatic potential in that middle, with spin–orbit coupling in the valence edge. It and the interface energy are means of the cell's two interfaces. The interface energy is against the bulk semiconductor and the strained contact, whose strain energy is the learned potential's, at the chemical potentials given, which are in the middle of any range that is left free, and against the pure element for any added atoms. That with no reservoir has each cell at the potentials that favour it least, of those that the two crystals allow. A relaxation has settled once its forces are under 0.12 eV/Å and the next step promises under 0.03 eV, or once they are under 0.35 eV/Å and two steps have gained under 0.03 eV.", "check_against_measurements": {"summary": "This method failed its comparison with measurements on such contacts. Against published electron barriers of 13 contacts on GaN and AlN, it was 1.16 eV off (root mean square), though studies of n-type and p-type layers differ by more than that among themselves. Within one study, the difference between two contacts was 1.00 eV off, which is worse than the 0.42 eV of predicting none. AlGaN₂, BN, most compounds and interface energies are unchecked. That comparison came before the search was made to favour stoichiometric faces, and a rerun of most of its cases was still worse than predicting none. The calculated gaps of GaN and AlN are 3.15 and 5.61 eV, against a measured 3.43 (Liu et al., MRS Proceedings) and 6.02 (Physical Review B 82, 075208, 2010). So these values are this method's, and aren't known to be a real contact's.", "properties": {}}, "notes": ["arsenic's chemical potential is against its layers as r²SCAN relaxed them, which lie much further apart than in grey arsenic", "every interface is clean and at 0 K; the search lets the outer 3 to 4 Å of each crystal mix, which for a reactive metal can take up most or all of the contact, as that may be only 11 Å thick", "the search is short and can miss the lowest arrangement, and the barriers have no image lowering or band bending", "the k-mesh is shifted to leave out the zone's centre, so states at a band's very edge aren't sampled; a negative barrier means that the Fermi level lies in the band, and its size is rough", "VASP supplied the band edges' small steps from the k-mesh to the true extrema, and the spin–orbit shift", "in choosing the cells, any more or less N than a stoichiometric face has was priced at whichever end of the semiconductor's range of chemical potentials favours it least"], "electron_barrier_eV": 2.93, "hole_barrier_eV": 2.85, "hse06_band_gap_eV": 5.78, "interface_energy_J_per_m2": 4.74, "interface_energy_with_no_reservoir_J_per_m2": 4.82, "values_are": "means over the cells", "cells_without_a_result": 0, "barrier_standard_error_eV": 0.36, "barrier_standard_error_is": "from the difference between a cell's two interfaces", "chemical_potentials_against_the_elements_eV": {"B": -1.32, "N": -1.32, "Ni": -0.42, "As": -0.21}, "cells": [{"contact_face": "(111)", "contact_strains_percent": [6.9, -4.0], "area_angstrom2": 39.2, "formula": "As24B57N57Ni12", "electron_barrier_eV": 3.4, "hole_barrier_eV": 2.38, "interface_energy_J_per_m2": 4.58, "rough_electron_barriers_at_the_semiconductors_upper_and_lower_faces_from_the_field_in_its_middle_eV": [4.35, 2.45], "k_mesh": [6, 4, 1], "largest_force_eV_per_angstrom": 0.225, "relaxation_settled": true, "thickest_mixed_layer_angstrom": 0.0, "contact_atoms": 36, "contact_atoms_over_3.6_angstrom_from_the_semiconductors": 23, "structure_from_the_learned_potential": {"lattice_angstrom": [[2.555, 5.11, 0.0], [-5.11, 5.11, 0.0], [1.195, 0.822, 32.771]], "species": ["As", "As", "Ni", "As", "Ni", "As", "As", "As", "As", "Ni", "N", "N", "N", "B", "B", "B", "B", "B", "B", "N", "N", "N", "N", "N", "N", "B", "B", "B", "B", "B", "B", "N", "N", "N", "N", "N", "N", "B", "B", "B", "B", "B", "B", "N", "N", "N", "N", "N", "N", "B", "B", "B", "B", "B", "B", "N", "N", "N", "N", "N", "N", "B", "B", "B", "B", "B", "B", "N", "N", "N", "N", "N", "N", "B", "B", "B", "B", "B", "B", "N", "N", "N", "N", "N", "N", "B", "B", "B", "B", "B", "B", "N", "N", "N", "N", "N", "N", "B", "B", "B", "B", "B", "B", "N", "N", "N", "N", "N", "N", "B", "B", "B", "B", "B", "B", "N", "N", "N", "N", "N", "N", "B", "B", "B", "Ni", "As", "Ni", "As", "As", "As", "Ni", "As", "As", "Ni", "As", "As", "Ni", "As", "As", "Ni", "As", "As", "Ni", "As", "As", "Ni", "As", "As", "Ni", "As"], "cartesian_positions_angstrom": [[-1.63, 9.249, -11.6], [1.097, 3.757, -12.116], [-4.128, 6.511, -11.914], [-1.439, 1.698, -11.548], [-0.142, 5.059, -10.571], [-1.651, 3.371, -9.782], [-3.658, 6.548, -9.642], [-1.413, 6.007, -8.889], [1.294, 4.618, -8.767], [-3.89, 4.481, -8.8], [-1.299, 2.542, -8.142], [1.274, 2.709, -8.113], [-1.288, 7.723, -8.04], [-0.041, 2.57, -7.314], [-2.535, 2.568, -7.255], [-2.555, 7.696, -7.196], [-2.665, 5.111, -7.184], [-4.959, 5.073, -7.156], [0.06, 5.11, -7.136], [0.005, 1.271, -6.372], [-0.023, 3.845, -6.322], [0.013, 6.379, -6.332], [-2.592, 6.392, -6.32], [-2.534, 3.85, -6.312], [-2.55, 8.947, -6.274], [-1.265, 1.273, -5.417], [-1.277, 6.384, -5.411], [-3.846, 6.396, -5.402], [-1.277, 3.841, -5.397], [-3.816, 3.833, -5.382], [1.274, 3.842, -5.39], [-1.272, 2.551, -4.524], [1.27, 2.56, -4.518], [-1.272, 7.66, -4.517], [-3.834, 5.116, -4.51], [1.275, 5.118, -4.514], [-1.277, 5.117, -4.513], [-0.001, 0.002, -3.602], [0.0, 2.554, -3.605], [-0.0, 5.114, -3.602], [-2.549, 2.549, -3.606], [-2.553, 5.114, -3.602], [-2.556, 7.664, -3.604], [0.0, 1.278, -2.71], [0.0, 3.832, -2.71], [0.0, 6.387, -2.71], [-2.555, 3.832, -2.71], [-2.555, 6.387, -2.71], [-2.555, 8.942, -2.71], [-1.278, 8.942, -1.807], [-3.832, 6.387, -1.807], [1.278, 3.832, -1.807], [-1.278, 1.278, -1.807], [-1.278, 3.832, -1.807], [-1.278, 6.387, -1.807], [-3.832, 5.11, -0.903], [-3.832, 7.665, -0.903], [1.278, 5.11, -0.903], [-1.278, 2.555, -0.903], [-1.278, 5.11, -0.903], [-1.278, 7.665, -0.903], [-2.555, 2.555, 0.0], [-2.555, 5.11, 0.0], [-2.555, 7.665, 0.0], [0.0, 0.0, 0.0], [0.0, 2.555, 0.0], [0.0, 5.11, 0.0], [-2.555, 3.832, 0.903], [-2.555, 6.387, 0.903], [-2.555, 8.942, 0.903], [0.0, 1.278, 0.903], [0.0, 3.832, 0.903], [0.0, 6.387, 0.903], [-1.278, 1.278, 1.807], [-1.278, 3.832, 1.807], [-1.278, 6.387, 1.807], [-3.832, 3.832, 1.807], [-3.832, 6.387, 1.807], [1.278, 3.832, 1.807], [-1.278, 2.555, 2.71], [-1.278, 5.11, 2.71], [-1.278, 7.665, 2.71], [-3.832, 5.11, 2.71], [-3.832, 7.665, 2.71], [1.278, 5.11, 2.71], [0.0, -0.0, 3.612], [0.0, 2.552, 3.614], [0.001, 5.106, 3.61], [-2.553, 2.552, 3.611], [-2.554, 5.109, 3.608], [-2.555, 7.667, 3.611], [0.002, 6.377, 4.508], [-2.557, 6.388, 4.506], [-2.555, 3.833, 4.504], [-2.558, 8.946, 4.512], [0.0, 3.831, 4.513], [-0.004, 1.273, 4.514], [-1.277, 6.382, 5.401], [-3.831, 3.842, 5.405], [-1.277, 3.827, 5.409], [-3.835, 6.39, 5.415], [1.277, 3.841, 5.422], [1.277, 6.375, 5.425], [-1.268, 7.666, 6.28], [-1.284, 5.105, 6.299], [-3.833, 7.674, 6.302], [-1.279, 2.542, 6.305], [-3.827, 5.118, 6.31], [1.278, 5.108, 6.34], [0.001, 7.66, 7.176], [-2.572, 7.701, 7.196], [-2.558, 5.108, 7.205], [0.033, 2.58, 7.251], [0.002, 5.071, 7.261], [-2.551, 10.202, 7.284], [-2.495, 6.39, 8.047], [-2.473, 8.921, 8.069], [-0.078, 3.829, 8.085], [-0.067, 6.398, 8.116], [0.042, 1.3, 8.126], [-2.561, 3.814, 8.144], [-1.32, 6.572, 8.882], [-1.327, 8.797, 8.915], [-1.229, 3.654, 8.946], [-3.712, 6.674, 9.445], [-1.228, 1.563, 9.506], [-1.567, 7.358, 10.659], [-3.752, 4.574, 10.774], [-1.37, 4.944, 10.768], [-3.714, 7.772, 11.408], [0.167, 0.929, 12.147], [1.277, 4.455, 12.975], [-1.027, 7.218, 12.99], [-1.042, 4.832, 13.232], [-1.146, 2.446, 13.403], [-3.359, 5.238, 13.757], [-2.202, 8.663, 14.556], [-3.558, 6.964, 15.461], [-0.761, 4.636, 15.592], [-0.837, 2.27, 15.776], [1.664, 5.011, 15.998], [-0.634, 7.807, 16.194], [-1.982, 6.082, 17.081], [-3.323, 4.357, 17.994], [-0.545, 2.062, 18.136], [1.961, 4.796, 18.337], [-3.225, 7.53, 18.52], [-0.414, 5.195, 18.715], [-1.776, 3.498, 19.655], [-0.536, 6.841, 20.505]]}, "structure_relaxed_in_r2scan": {"lattice_angstrom": [[2.555, 5.11, 0.0], [-5.11, 5.11, 0.0], [1.454, 0.747, 32.792]], "species": ["As", "As", "Ni", "As", "Ni", "As", "As", "As", "As", "Ni", "N", "N", "N", "B", "B", "B", "B", "B", "B", "N", "N", "N", "N", "N", "N", "B", "B", "B", "B", "B", "B", "N", "N", "N", "N", "N", "N", "B", "B", "B", "B", "B", "B", "N", "N", "N", "N", "N", "N", "B", "B", "B", "B", "B", "B", "N", "N", "N", "N", "N", "N", "B", "B", "B", "B", "B", "B", "N", "N", "N", "N", "N", "N", "B", "B", "B", "B", "B", "B", "N", "N", "N", "N", "N", "N", "B", "B", "B", "B", "B", "B", "N", "N", "N", "N", "N", "N", "B", "B", "B", "B", "B", "B", "N", "N", "N", "N", "N", "N", "B", "B", "B", "B", "B", "B", "N", "N", "N", "N", "N", "N", "B", "B", "B", "Ni", "As", "Ni", "As", "As", "As", "Ni", "As", "As", "Ni", "As", "As", "Ni", "As", "As", "Ni", "As", "As", "Ni", "As", "As", "Ni", "As", "As", "Ni", "As"], "cartesian_positions_angstrom": [[-1.748, 9.27, -11.587], [0.979, 3.754, -12.163], [-4.246, 6.536, -11.93], [-1.542, 1.747, -11.566], [-0.17, 5.064, -10.61], [-1.672, 3.401, -9.787], [-3.673, 6.547, -9.65], [-1.427, 6.022, -8.926], [1.293, 4.651, -8.75], [-3.879, 4.442, -8.841], [-1.303, 2.531, -8.15], [1.275, 2.711, -8.123], [-1.29, 7.716, -8.048], [-0.044, 2.569, -7.325], [-2.536, 2.566, -7.268], [-2.556, 7.705, -7.208], [-2.73, 5.107, -7.166], [-4.917, 5.074, -7.159], [0.054, 5.102, -7.135], [0.012, 1.275, -6.368], [-0.019, 3.841, -6.322], [0.007, 6.376, -6.332], [-2.588, 6.392, -6.327], [-2.542, 3.842, -6.315], [-2.546, 8.944, -6.277], [-1.263, 1.274, -5.429], [-1.285, 6.377, -5.419], [-3.843, 6.399, -5.414], [-1.282, 3.838, -5.412], [-3.823, 3.83, -5.389], [1.279, 3.84, -5.398], [-1.274, 2.551, -4.521], [1.273, 2.556, -4.516], [-1.274, 7.659, -4.52], [-3.836, 5.117, -4.504], [1.277, 5.117, -4.516], [-1.279, 5.111, -4.514], [-0.002, 0.001, -3.603], [0.001, 2.555, -3.607], [-0.002, 5.114, -3.606], [-2.555, 2.549, -3.609], [-2.556, 5.113, -3.604], [-2.554, 7.663, -3.606], [0.0, 1.278, -2.71], [0.0, 3.832, -2.71], [0.0, 6.387, -2.71], [-2.555, 3.832, -2.71], [-2.555, 6.387, -2.71], [-2.555, 8.942, -2.71], [-1.278, 8.942, -1.807], [-3.832, 6.387, -1.807], [1.278, 3.832, -1.807], [-1.278, 1.278, -1.807], [-1.278, 3.832, -1.807], [-1.278, 6.387, -1.807], [-3.832, 5.11, -0.903], [-3.832, 7.665, -0.903], [1.278, 5.11, -0.903], [-1.278, 2.555, -0.903], [-1.278, 5.11, -0.903], [-1.278, 7.665, -0.903], [-2.555, 2.555, 0.0], [-2.555, 5.11, 0.0], [-2.555, 7.665, 0.0], [0.0, 0.0, 0.0], [0.0, 2.555, 0.0], [0.0, 5.11, 0.0], [-2.555, 3.832, 0.903], [-2.555, 6.387, 0.903], [-2.555, 8.942, 0.903], [0.0, 1.278, 0.903], [0.0, 3.832, 0.903], [0.0, 6.387, 0.903], [-1.278, 1.278, 1.807], [-1.278, 3.832, 1.807], [-1.278, 6.387, 1.807], [-3.832, 3.832, 1.807], [-3.832, 6.387, 1.807], [1.278, 3.832, 1.807], [-1.278, 2.555, 2.71], [-1.278, 5.11, 2.71], [-1.278, 7.665, 2.71], [-3.832, 5.11, 2.71], [-3.832, 7.665, 2.71], [1.278, 5.11, 2.71], [-0.001, -0.001, 3.619], [-0.0, 2.555, 3.621], [0.0, 5.11, 3.617], [-2.554, 2.553, 3.616], [-2.555, 5.107, 3.614], [-2.556, 7.662, 3.617], [0.003, 6.381, 4.512], [-2.562, 6.385, 4.51], [-2.556, 3.832, 4.512], [-2.559, 8.944, 4.513], [0.002, 3.835, 4.516], [-0.001, 1.275, 4.515], [-1.28, 6.384, 5.406], [-3.836, 3.842, 5.414], [-1.276, 3.826, 5.419], [-3.836, 6.391, 5.426], [1.276, 3.838, 5.434], [1.279, 6.375, 5.433], [-1.27, 7.667, 6.289], [-1.282, 5.107, 6.304], [-3.833, 7.673, 6.315], [-1.28, 2.537, 6.318], [-3.825, 5.119, 6.321], [1.273, 5.108, 6.349], [-0.004, 7.662, 7.182], [-2.578, 7.706, 7.212], [-2.554, 5.114, 7.209], [0.037, 2.576, 7.265], [-0.007, 5.066, 7.26], [-2.552, 10.2, 7.284], [-2.499, 6.396, 8.058], [-2.482, 8.928, 8.087], [-0.08, 3.828, 8.096], [-0.073, 6.393, 8.131], [0.04, 1.29, 8.146], [-2.558, 3.829, 8.155], [-1.329, 6.576, 8.883], [-1.325, 8.821, 8.914], [-1.23, 3.652, 8.934], [-3.699, 6.476, 9.478], [-1.261, 1.543, 9.506], [-1.564, 7.337, 10.701], [-3.724, 4.496, 10.839], [-1.335, 4.952, 10.785], [-3.736, 7.76, 11.367], [0.182, 0.912, 12.164], [1.284, 4.426, 12.972], [-1.038, 7.18, 13.008], [-1.035, 4.812, 13.253], [-1.156, 2.429, 13.405], [-3.357, 5.232, 13.733], [-2.18, 8.648, 14.564], [-3.516, 6.938, 15.469], [-0.702, 4.611, 15.585], [-0.795, 2.248, 15.763], [1.716, 4.99, 16.018], [-0.594, 7.794, 16.175], [-1.917, 6.047, 17.067], [-3.227, 4.31, 18.023], [-0.454, 2.026, 18.105], [2.052, 4.758, 18.327], [-3.128, 7.487, 18.546], [-0.325, 5.167, 18.7], [-1.654, 3.454, 19.65], [-0.372, 6.783, 20.517]]}}, {"contact_face": "(110)", "contact_strains_percent": [1.5, -3.3], "area_angstrom2": 52.2, "formula": "As30B72N72Ni18", "electron_barrier_eV": 2.72, "hole_barrier_eV": 3.06, "interface_energy_J_per_m2": 4.95, "rough_electron_barriers_at_the_semiconductors_upper_and_lower_faces_from_the_field_in_its_middle_eV": [2.3, 3.15], "k_mesh": [4, 4, 1], "largest_force_eV_per_angstrom": 0.292, "relaxation_settled": true, "thickest_mixed_layer_angstrom": 0.0, "contact_atoms": 48, "contact_atoms_over_3.6_angstrom_from_the_semiconductors": 28, "structure_from_the_learned_potential": {"lattice_angstrom": [[5.11, 5.11, 0.0], [-5.11, 5.11, 0.0], [-1.893, -0.442, 31.526]], "species": ["As", "Ni", "Ni", "Ni", "As", "Ni", "As", "As", "As", "Ni", "As", "N", "N", "N", "N", "B", "B", "B", "B", "B", "B", "B", "B", "N", "N", "N", "N", "N", "N", "N", "N", "B", "B", "B", "B", "B", "B", "B", "B", "N", "N", "N", "N", "N", "N", "N", "N", "B", "B", "B", "B", "B", "B", "B", "B", "N", "N", "N", "N", "N", "N", "N", "N", "B", "B", "B", "B", "B", "B", "B", "B", "N", "N", "N", "N", "N", "N", "N", "N", "B", "B", "B", "B", "B", "B", "B", "B", "N", "N", "N", "N", "N", "N", "N", "N", "B", "B", "B", "B", "B", "B", "B", "B", "N", "N", "N", "N", "N", "N", "N", "N", "B", "B", "B", "B", "B", "B", "B", "B", "N", "N", "N", "N", "N", "N", "N", "N", "B", "B", "B", "B", "B", "B", "B", "B", "N", "N", "N", "N", "N", "N", "N", "N", "B", "B", "B", "B", "B", "B", "B", "B", "N", "N", "N", "N", "Ni", "Ni", "As", "Ni", "As", "Ni", "Ni", "As", "As", "As", "As", "As", "Ni", "Ni", "Ni", "Ni", "As", "As", "As", "As", "As", "As", "As", "As", "As", "Ni", "Ni", "Ni", "Ni", "As", "As", "As", "As", "As", "As", "As", "As"], "cartesian_positions_angstrom": [[-1.046, 2.505, -10.864], [-2.509, 4.268, -11.258], [0.158, 6.607, -11.131], [1.268, 2.846, -11.122], [1.593, 5.06, -10.074], [3.858, 4.603, -9.947], [-1.386, 5.64, -9.78], [0.91, 9.092, -9.63], [1.985, 2.009, -9.084], [1.156, 7.113, -8.747], [-1.192, 2.184, -8.466], [1.285, 5.215, -8.142], [-3.798, 5.248, -8.156], [-1.259, 4.98, -8.083], [3.866, 5.363, -8.132], [0.006, 5.074, -7.304], [-2.534, 5.081, -7.272], [0.021, 0.082, -7.271], [2.565, 5.145, -7.294], [2.35, 7.626, -7.145], [0.3, 2.546, -7.052], [2.114, 2.539, -7.102], [0.342, 7.65, -7.067], [2.556, 3.84, -6.384], [-0.001, 8.943, -6.384], [0.015, 3.851, -6.289], [-2.572, 6.371, -6.315], [-2.574, 3.82, -6.33], [-0.0, 6.394, -6.328], [0.022, 1.255, -6.237], [2.535, 6.367, -6.269], [-1.288, 8.94, -5.457], [1.285, 3.862, -5.402], [-1.274, 3.83, -5.423], [-1.28, 6.398, -5.433], [-3.819, 3.844, -5.399], [1.284, 1.248, -5.361], [3.83, 6.385, -5.39], [1.28, 6.374, -5.371], [3.829, 5.096, -4.522], [-1.274, 7.675, -4.536], [-1.28, 5.111, -4.521], [1.295, 2.561, -4.508], [1.278, 5.11, -4.495], [-3.826, 5.091, -4.491], [1.273, 7.668, -4.51], [-1.281, 2.558, -4.514], [5.106, 5.104, -3.604], [-0.001, 2.559, -3.609], [-2.552, 2.559, -3.603], [-2.546, 5.108, -3.599], [2.566, 2.559, -3.604], [2.562, 5.108, -3.6], [-0.003, 5.11, -3.6], [-0.002, 7.668, -3.606], [0.0, 1.278, -2.71], [0.0, 3.832, -2.71], [-2.555, 3.832, -2.71], [-2.555, 6.387, -2.71], [2.555, 3.832, -2.71], [2.555, 6.387, -2.71], [0.0, 6.387, -2.71], [0.0, 8.942, -2.71], [-3.832, 3.832, -1.807], [1.278, 1.278, -1.807], [3.832, 6.387, -1.807], [-1.278, 3.832, -1.807], [-1.278, 6.387, -1.807], [3.832, 3.832, -1.807], [1.278, 3.832, -1.807], [1.278, 6.387, -1.807], [-3.832, 5.11, -0.903], [1.278, 2.555, -0.903], [-1.278, 2.555, -0.903], [-1.278, 5.11, -0.903], [-1.278, 7.665, -0.903], [3.832, 5.11, -0.903], [1.278, 5.11, -0.903], [1.278, 7.665, -0.903], [-2.555, 2.555, 0.0], [-2.555, 5.11, 0.0], [5.11, 5.11, 0.0], [0.0, 2.555, 0.0], [0.0, 5.11, 0.0], [0.0, 7.665, 0.0], [2.555, 2.555, 0.0], [2.555, 5.11, 0.0], [-2.555, 3.832, 0.903], [-2.555, 6.387, 0.903], [0.0, 1.278, 0.903], [0.0, 3.832, 0.903], [0.0, 6.387, 0.903], [0.0, 8.942, 0.903], [2.555, 3.832, 0.903], [2.555, 6.387, 0.903], [3.832, 6.387, 1.807], [-1.278, 3.832, 1.807], [-3.832, 3.832, 1.807], [1.278, 1.278, 1.807], [1.278, 3.832, 1.807], [1.278, 6.387, 1.807], [-1.278, 6.387, 1.807], [3.832, 3.832, 1.807], [-1.278, 2.555, 2.71], [-1.278, 5.11, 2.71], [-3.832, 5.11, 2.71], [1.278, 2.555, 2.71], [1.278, 5.11, 2.71], [1.278, 7.665, 2.71], [-1.278, 7.665, 2.71], [3.832, 5.11, 2.71], [5.11, 5.101, 3.6], [-0.008, 2.554, 3.604], [2.564, 7.66, 3.602], [-2.55, 5.111, 3.601], [2.557, 2.563, 3.6], [2.559, 5.104, 3.6], [-0.006, 5.11, 3.604], [-0.001, 7.673, 3.6], [-0.009, 6.396, 4.512], [-2.551, 6.391, 4.507], [2.554, 3.833, 4.516], [-0.004, 1.268, 4.517], [2.563, 6.382, 4.516], [-2.534, 3.83, 4.519], [-0.024, 3.831, 4.517], [-0.001, 8.941, 4.526], [1.272, 6.37, 5.363], [1.274, 1.29, 5.375], [-3.807, 3.831, 5.381], [1.259, 3.828, 5.377], [-1.277, 6.428, 5.399], [3.826, 3.832, 5.422], [3.842, 6.348, 5.407], [-1.28, 3.835, 5.436], [1.26, 5.111, 6.257], [1.258, 2.553, 6.27], [-3.806, 5.093, 6.3], [1.31, 7.672, 6.296], [-1.277, 7.665, 6.332], [3.838, 5.111, 6.346], [-1.283, 5.114, 6.382], [-1.279, 2.562, 6.407], [-2.576, 5.402, 7.096], [2.541, 7.387, 7.092], [0.034, 5.199, 7.186], [0.025, 7.717, 7.204], [0.044, 10.157, 7.226], [0.049, 2.48, 7.219], [2.505, 5.079, 7.22], [2.514, 2.561, 7.246], [0.063, 8.93, 8.061], [2.372, 3.832, 8.07], [-2.706, 6.384, 8.112], [2.38, 6.388, 8.117], [0.508, 6.352, 8.736], [0.552, 1.339, 8.844], [0.566, 3.863, 8.861], [3.782, 3.801, 9.36], [3.605, 6.076, 9.64], [-1.663, 6.315, 9.711], [1.005, 8.75, 9.682], [-2.194, 4.251, 10.774], [0.213, 6.934, 10.961], [-3.902, 5.956, 11.212], [-1.497, 8.554, 11.54], [3.224, 6.484, 12.309], [0.983, 6.169, 13.021], [-1.586, 3.611, 12.97], [4.796, 4.921, 12.993], [2.195, 2.339, 13.031], [0.652, 3.93, 12.45], [1.267, 8.459, 13.625], [-1.305, 5.865, 13.622], [3.354, 3.786, 14.552], [0.78, 1.232, 14.535], [1.682, 5.434, 15.137], [-0.859, 2.904, 15.096], [1.21, 8.476, 16.055], [-1.321, 5.902, 16.061], [-1.054, 8.158, 16.688], [-3.579, 5.639, 16.66], [2.781, 6.913, 16.65], [0.244, 4.333, 16.696], [4.373, 5.331, 17.189], [1.827, 2.786, 17.374], [1.371, 5.81, 18.22], [-1.198, 3.213, 18.24], [-0.391, 7.374, 18.854], [-2.901, 4.857, 18.751], [4.206, 5.333, 19.603], [1.729, 2.657, 19.871]]}, "structure_relaxed_in_r2scan": {"lattice_angstrom": [[5.11, 5.11, 0.0], [-5.11, 5.11, 0.0], [-2.023, -0.378, 31.537]], "species": ["As", "Ni", "Ni", "Ni", "As", "Ni", "As", "As", "As", "Ni", "As", "N", "N", "N", "N", "B", "B", "B", "B", "B", "B", "B", "B", "N", "N", "N", "N", "N", "N", "N", "N", "B", "B", "B", "B", "B", "B", "B", "B", "N", "N", "N", "N", "N", "N", "N", "N", "B", "B", "B", "B", "B", "B", "B", "B", "N", "N", "N", "N", "N", "N", "N", "N", "B", "B", "B", "B", "B", "B", "B", "B", "N", "N", "N", "N", "N", "N", "N", "N", "B", "B", "B", "B", "B", "B", "B", "B", "N", "N", "N", "N", "N", "N", "N", "N", "B", "B", "B", "B", "B", "B", "B", "B", "N", "N", "N", "N", "N", "N", "N", "N", "B", "B", "B", "B", "B", "B", "B", "B", "N", "N", "N", "N", "N", "N", "N", "N", "B", "B", "B", "B", "B", "B", "B", "B", "N", "N", "N", "N", "N", "N", "N", "N", "B", "B", "B", "B", "B", "B", "B", "B", "N", "N", "N", "N", "Ni", "Ni", "As", "Ni", "As", "Ni", "Ni", "As", "As", "As", "As", "As", "Ni", "Ni", "Ni", "Ni", "As", "As", "As", "As", "As", "As", "As", "As", "As", "Ni", "Ni", "Ni", "Ni", "As", "As", "As", "As", "As", "As", "As", "As"], "cartesian_positions_angstrom": [[-1.051, 2.439, -10.873], [-2.452, 4.225, -11.294], [0.19, 6.587, -11.12], [1.268, 2.775, -11.132], [1.573, 4.988, -10.084], [3.859, 4.66, -9.964], [-1.39, 5.63, -9.806], [0.921, 9.132, -9.673], [1.98, 1.982, -9.078], [1.139, 7.148, -8.744], [-1.19, 2.211, -8.487], [1.299, 5.239, -8.161], [-3.798, 5.258, -8.176], [-1.254, 4.979, -8.101], [3.864, 5.365, -8.135], [0.015, 5.093, -7.324], [-2.53, 5.087, -7.287], [0.027, 0.084, -7.288], [2.558, 5.152, -7.298], [2.36, 7.634, -7.155], [0.317, 2.554, -7.074], [2.152, 2.543, -7.129], [0.284, 7.649, -7.103], [2.542, 3.843, -6.386], [-0.002, 8.944, -6.397], [0.023, 3.851, -6.311], [-2.572, 6.375, -6.324], [-2.583, 3.823, -6.338], [-0.014, 6.399, -6.332], [0.034, 1.267, -6.265], [2.54, 6.378, -6.282], [-1.29, 8.926, -5.475], [1.278, 3.861, -5.413], [-1.273, 3.832, -5.439], [-1.291, 6.405, -5.446], [-3.832, 3.848, -5.413], [1.293, 1.249, -5.382], [3.84, 6.387, -5.412], [1.275, 6.367, -5.394], [3.834, 5.098, -4.527], [-1.278, 7.669, -4.532], [-1.279, 5.116, -4.532], [1.286, 2.559, -4.504], [1.278, 5.108, -4.502], [-3.83, 5.099, -4.499], [1.27, 7.666, -4.521], [-1.275, 2.557, -4.516], [5.111, 5.102, -3.612], [0.002, 2.559, -3.611], [-2.557, 2.559, -3.617], [-2.547, 5.105, -3.615], [2.557, 2.56, -3.619], [2.558, 5.106, -3.613], [-0.005, 5.109, -3.617], [-0.003, 7.67, -3.621], [0.0, 1.278, -2.71], [0.0, 3.832, -2.71], [-2.555, 3.832, -2.71], [-2.555, 6.387, -2.71], [2.555, 3.832, -2.71], [2.555, 6.387, -2.71], [0.0, 6.387, -2.71], [0.0, 8.942, -2.71], [-3.832, 3.832, -1.807], [1.278, 1.278, -1.807], [3.832, 6.387, -1.807], [-1.278, 3.832, -1.807], [-1.278, 6.387, -1.807], [3.832, 3.832, -1.807], [1.278, 3.832, -1.807], [1.278, 6.387, -1.807], [-3.832, 5.11, -0.903], [1.278, 2.555, -0.903], [-1.278, 2.555, -0.903], [-1.278, 5.11, -0.903], [-1.278, 7.665, -0.903], [3.832, 5.11, -0.903], [1.278, 5.11, -0.903], [1.278, 7.665, -0.903], [-2.555, 2.555, 0.0], [-2.555, 5.11, 0.0], [5.11, 5.11, 0.0], [0.0, 2.555, 0.0], [0.0, 5.11, 0.0], [0.0, 7.665, 0.0], [2.555, 2.555, 0.0], [2.555, 5.11, 0.0], [-2.555, 3.832, 0.903], [-2.555, 6.387, 0.903], [0.0, 1.278, 0.903], [0.0, 3.832, 0.903], [0.0, 6.387, 0.903], [0.0, 8.942, 0.903], [2.555, 3.832, 0.903], [2.555, 6.387, 0.903], [3.832, 6.387, 1.807], [-1.278, 3.832, 1.807], [-3.832, 3.832, 1.807], [1.278, 1.278, 1.807], [1.278, 3.832, 1.807], [1.278, 6.387, 1.807], [-1.278, 6.387, 1.807], [3.832, 3.832, 1.807], [-1.278, 2.555, 2.71], [-1.278, 5.11, 2.71], [-3.832, 5.11, 2.71], [1.278, 2.555, 2.71], [1.278, 5.11, 2.71], [1.278, 7.665, 2.71], [-1.278, 7.665, 2.71], [3.832, 5.11, 2.71], [5.108, 5.1, 3.609], [-0.008, 2.556, 3.611], [2.563, 7.665, 3.606], [-2.546, 5.109, 3.608], [2.559, 2.56, 3.606], [2.56, 5.107, 3.605], [-0.008, 5.108, 3.609], [-0.002, 7.667, 3.607], [-0.006, 6.391, 4.516], [-2.555, 6.39, 4.509], [2.56, 3.834, 4.513], [-0.012, 1.27, 4.514], [2.562, 6.386, 4.512], [-2.539, 3.83, 4.521], [-0.02, 3.831, 4.523], [0.012, 8.938, 4.525], [1.277, 6.368, 5.386], [1.269, 1.297, 5.389], [-3.804, 3.837, 5.411], [1.266, 3.823, 5.399], [-1.28, 6.415, 5.42], [3.839, 3.829, 5.445], [3.835, 6.354, 5.426], [-1.285, 3.834, 5.452], [1.26, 5.105, 6.272], [1.26, 2.548, 6.287], [-3.811, 5.114, 6.308], [1.306, 7.666, 6.299], [-1.274, 7.657, 6.344], [3.838, 5.116, 6.354], [-1.28, 5.106, 6.389], [-1.28, 2.559, 6.409], [-2.577, 5.393, 7.111], [2.532, 7.396, 7.11], [0.033, 5.193, 7.198], [0.034, 7.698, 7.224], [0.047, 10.195, 7.256], [0.044, 2.482, 7.23], [2.506, 5.077, 7.233], [2.519, 2.557, 7.264], [0.076, 8.937, 8.054], [2.371, 3.829, 8.083], [-2.698, 6.377, 8.128], [2.395, 6.376, 8.117], [0.5, 6.352, 8.732], [0.548, 1.35, 8.833], [0.569, 3.864, 8.855], [3.796, 3.798, 9.348], [3.61, 6.091, 9.659], [-1.664, 6.418, 9.747], [1.008, 8.724, 9.671], [-2.172, 4.273, 10.739], [0.295, 6.87, 10.955], [-3.908, 5.927, 11.182], [-1.501, 8.502, 11.508], [3.202, 6.516, 12.378], [0.964, 6.182, 13.049], [-1.607, 3.631, 12.97], [4.743, 4.914, 12.984], [2.178, 2.329, 13.0], [0.643, 3.943, 12.448], [1.239, 8.474, 13.612], [-1.324, 5.868, 13.593], [3.3, 3.763, 14.535], [0.762, 1.241, 14.5], [1.66, 5.448, 15.161], [-0.888, 2.919, 15.102], [1.177, 8.492, 16.049], [-1.359, 5.898, 16.025], [-1.095, 8.147, 16.667], [-3.602, 5.65, 16.627], [2.759, 6.934, 16.639], [0.214, 4.351, 16.687], [4.356, 5.337, 17.108], [1.785, 2.795, 17.383], [1.384, 5.792, 18.205], [-1.239, 3.232, 18.24], [-0.441, 7.349, 18.824], [-2.954, 4.894, 18.748], [4.188, 5.333, 19.507], [1.622, 2.706, 19.897]]}}, {"contact_face": "(101)", "contact_strains_percent": [-1.0, -3.7], "area_angstrom2": 32.6, "formula": "As17B43N43Ni9", "electron_barrier_eV": 2.67, "hole_barrier_eV": 3.11, "interface_energy_J_per_m2": 4.69, "rough_electron_barriers_at_the_semiconductors_upper_and_lower_faces_from_the_field_in_its_middle_eV": [2.98, 2.36], "k_mesh": [6, 6, 1], "largest_force_eV_per_angstrom": 0.211, "relaxation_settled": true, "thickest_mixed_layer_angstrom": 0.0, "contact_atoms": 26, "contact_atoms_over_3.6_angstrom_from_the_semiconductors": 13, "structure_from_the_learned_potential": {"lattice_angstrom": [[2.555, 5.11, 0.0], [-5.11, 2.555, 0.0], [1.184, 1.328, 28.534]], "species": ["As", "As", "Ni", "Ni", "As", "As", "As", "N", "N", "N", "B", "B", "B", "B", "B", "N", "N", "N", "N", "N", "B", "B", "B", "B", "B", "N", "N", "N", "N", "N", "B", "B", "B", "B", "B", "N", "N", "N", "N", "N", "B", "B", "B", "B", "B", "N", "N", "N", "N", "N", "B", "B", "B", "B", "B", "N", "N", "N", "N", "N", "B", "B", "B", "B", "B", "N", "N", "N", "N", "N", "B", "B", "B", "B", "B", "N", "N", "N", "N", "N", "B", "B", "B", "B", "B", "N", "N", "N", "N", "N", "B", "B", "B", "Ni", "As", "As", "Ni", "Ni", "As", "As", "As", "As", "Ni", "Ni", "As", "As", "As", "As", "Ni", "Ni", "As", "As"], "cartesian_positions_angstrom": [[-1.085, 4.57, -11.285], [0.856, 2.024, -11.265], [-2.672, 6.148, -10.848], [-1.427, 2.343, -10.669], [-3.692, 2.469, -10.025], [1.058, 5.196, -10.019], [-1.099, 3.025, -8.574], [-3.873, 2.669, -8.187], [1.225, 5.127, -8.162], [-1.291, 4.881, -8.087], [2.528, 5.122, -7.42], [0.012, 5.122, -7.3], [-2.674, 2.596, -7.292], [-2.27, 5.06, -7.068], [-0.05, 2.582, -7.015], [-2.548, 6.365, -6.376], [-2.574, 1.298, -6.368], [0.005, 1.289, -6.337], [-2.597, 3.833, -6.295], [0.048, 3.837, -6.259], [-1.306, 1.284, -5.433], [-1.255, 6.396, -5.422], [1.315, 3.829, -5.393], [-3.843, 3.837, -5.386], [-1.271, 3.828, -5.359], [1.282, 5.12, -4.53], [-3.84, 2.554, -4.523], [-1.292, 2.547, -4.515], [-1.272, 5.116, -4.514], [1.281, 2.556, -4.502], [0.006, 5.11, -3.603], [-2.562, 2.553, -3.599], [-2.552, 5.112, -3.598], [-0.001, 0.002, -3.61], [-0.002, 2.556, -3.6], [0.0, 6.387, -2.71], [-2.555, 3.832, -2.71], [-2.555, 6.387, -2.71], [0.0, 1.278, -2.71], [0.0, 3.832, -2.71], [1.278, 3.832, -1.807], [-1.278, 1.278, -1.807], [-1.278, 3.832, -1.807], [-1.278, 6.387, -1.807], [-3.832, 3.832, -1.807], [1.278, 5.11, -0.903], [-1.278, 2.555, -0.903], [-1.278, 5.11, -0.903], [-3.832, 2.555, -0.903], [-3.832, 5.11, -0.903], [-2.555, 5.11, 0.0], [0.0, 0.0, 0.0], [0.0, 2.555, 0.0], [0.0, 5.11, 0.0], [-2.555, 2.555, 0.0], [-2.555, 6.387, 0.903], [0.0, 1.278, 0.903], [0.0, 3.832, 0.903], [0.0, 6.387, 0.903], [-2.555, 3.832, 0.903], [-1.278, 3.832, 1.807], [-1.278, 6.387, 1.807], [-3.832, 3.832, 1.807], [1.278, 3.832, 1.807], [-1.278, 1.278, 1.807], [-1.278, 5.11, 2.71], [-3.832, 2.555, 2.71], [-3.832, 5.11, 2.71], [1.278, 5.11, 2.71], [-1.278, 2.555, 2.71], [0.001, 2.557, 3.604], [0.001, 5.111, 3.601], [-2.552, 2.554, 3.597], [-2.554, 5.11, 3.6], [-0.001, 0.001, 3.602], [-2.546, 3.828, 4.503], [-2.546, 1.276, 4.504], [-2.561, 6.391, 4.51], [0.005, 1.282, 4.516], [-0.005, 3.831, 4.524], [-3.818, 3.809, 5.387], [-1.272, 6.386, 5.401], [-1.272, 1.264, 5.414], [1.267, 3.858, 5.415], [-1.274, 3.844, 5.426], [1.298, 5.127, 6.269], [-3.725, 2.552, 6.273], [-1.356, 5.106, 6.276], [1.252, 2.536, 6.327], [-1.265, 2.559, 6.419], [-2.567, 5.185, 7.035], [-2.584, 2.412, 7.167], [0.019, 2.481, 7.25], [0.051, 0.235, 7.66], [0.266, 5.275, 7.868], [-2.569, 5.665, 8.934], [-3.271, 2.03, 9.09], [0.293, 3.332, 9.118], [0.144, 1.142, 9.714], [-1.838, 3.55, 9.903], [0.719, 4.076, 11.401], [-1.147, 6.544, 11.452], [-0.213, 0.493, 12.017], [-1.489, 4.33, 12.131], [-1.763, 2.114, 12.733], [-3.739, 4.64, 12.67], [1.997, 4.928, 14.296], [-1.153, 4.99, 14.38], [-2.097, 1.44, 14.99], [-3.399, 5.278, 14.961], [-3.693, 3.062, 15.482], [-0.516, 3.02, 15.628]]}, "structure_relaxed_in_r2scan": {"lattice_angstrom": [[2.555, 5.11, 0.0], [-5.11, 2.555, 0.0], [1.054, 1.369, 28.569]], "species": ["As", "As", "Ni", "Ni", "As", "As", "As", "N", "N", "N", "B", "B", "B", "B", "B", "N", "N", "N", "N", "N", "B", "B", "B", "B", "B", "N", "N", "N", "N", "N", "B", "B", "B", "B", "B", "N", "N", "N", "N", "N", "B", "B", "B", "B", "B", "N", "N", "N", "N", "N", "B", "B", "B", "B", "B", "N", "N", "N", "N", "N", "B", "B", "B", "B", "B", "N", "N", "N", "N", "N", "B", "B", "B", "B", "B", "N", "N", "N", "N", "N", "B", "B", "B", "B", "B", "N", "N", "N", "N", "N", "B", "B", "B", "Ni", "As", "As", "Ni", "Ni", "As", "As", "As", "As", "Ni", "Ni", "As", "As", "As", "As", "Ni", "Ni", "As", "As"], "cartesian_positions_angstrom": [[-1.055, 4.556, -11.288], [0.886, 2.008, -11.235], [-2.649, 6.132, -10.867], [-1.407, 2.316, -10.682], [-3.68, 2.45, -10.044], [1.087, 5.178, -10.041], [-1.094, 3.038, -8.596], [-3.861, 2.662, -8.188], [1.231, 5.118, -8.166], [-1.281, 4.891, -8.076], [2.527, 5.115, -7.436], [0.021, 5.136, -7.318], [-2.679, 2.586, -7.282], [-2.274, 5.06, -7.08], [-0.074, 2.582, -7.028], [-2.549, 6.362, -6.376], [-2.564, 1.295, -6.358], [-0.0, 1.29, -6.342], [-2.594, 3.83, -6.3], [0.033, 3.829, -6.26], [-1.297, 1.28, -5.438], [-1.265, 6.398, -5.444], [1.305, 3.825, -5.412], [-3.847, 3.831, -5.404], [-1.274, 3.829, -5.372], [1.285, 5.114, -4.527], [-3.84, 2.55, -4.519], [-1.286, 2.551, -4.51], [-1.276, 5.116, -4.514], [1.284, 2.552, -4.505], [0.003, 5.111, -3.614], [-2.559, 2.553, -3.609], [-2.555, 5.11, -3.605], [-0.001, 0.002, -3.615], [0.003, 2.554, -3.607], [0.0, 6.387, -2.71], [-2.555, 3.832, -2.71], [-2.555, 6.387, -2.71], [0.0, 1.278, -2.71], [0.0, 3.832, -2.71], [1.278, 3.832, -1.807], [-1.278, 1.278, -1.807], [-1.278, 3.832, -1.807], [-1.278, 6.387, -1.807], [-3.832, 3.832, -1.807], [1.278, 5.11, -0.903], [-1.278, 2.555, -0.903], [-1.278, 5.11, -0.903], [-3.832, 2.555, -0.903], [-3.832, 5.11, -0.903], [-2.555, 5.11, 0.0], [0.0, 0.0, 0.0], [0.0, 2.555, 0.0], [0.0, 5.11, 0.0], [-2.555, 2.555, 0.0], [-2.555, 6.387, 0.903], [0.0, 1.278, 0.903], [0.0, 3.832, 0.903], [0.0, 6.387, 0.903], [-2.555, 3.832, 0.903], [-1.278, 3.832, 1.807], [-1.278, 6.387, 1.807], [-3.832, 3.832, 1.807], [1.278, 3.832, 1.807], [-1.278, 1.278, 1.807], [-1.278, 5.11, 2.71], [-3.832, 2.555, 2.71], [-3.832, 5.11, 2.71], [1.278, 5.11, 2.71], [-1.278, 2.555, 2.71], [-0.002, 2.555, 3.614], [0.0, 5.107, 3.612], [-2.551, 2.553, 3.607], [-2.552, 5.113, 3.608], [-0.004, 0.001, 3.612], [-2.546, 3.831, 4.499], [-2.549, 1.273, 4.502], [-2.559, 6.393, 4.51], [-0.001, 1.281, 4.518], [-0.006, 3.828, 4.523], [-3.818, 3.808, 5.392], [-1.272, 6.386, 5.411], [-1.28, 1.261, 5.431], [1.267, 3.854, 5.427], [-1.276, 3.847, 5.435], [1.281, 5.119, 6.287], [-3.731, 2.554, 6.268], [-1.346, 5.112, 6.291], [1.249, 2.534, 6.316], [-1.268, 2.558, 6.42], [-2.574, 5.168, 7.039], [-2.6, 2.445, 7.169], [0.022, 2.45, 7.252], [0.061, 0.209, 7.659], [0.236, 5.231, 7.858], [-2.563, 5.617, 8.936], [-3.267, 1.983, 9.089], [0.3, 3.302, 9.122], [0.109, 1.116, 9.709], [-1.841, 3.532, 9.944], [0.711, 4.057, 11.423], [-1.168, 6.507, 11.505], [-0.222, 0.478, 12.02], [-1.495, 4.307, 12.175], [-1.768, 2.095, 12.751], [-3.75, 4.628, 12.698], [1.96, 4.944, 14.305], [-1.204, 5.01, 14.422], [-2.144, 1.457, 15.01], [-3.455, 5.293, 14.984], [-3.758, 3.07, 15.51], [-0.562, 3.023, 15.643]]}}], "notes_on_the_results": {"notes": ["the search could add or remove atoms at the chemical potentials given, as if from a reservoir, and the interface energy includes what that gained; had the two crystals been their only source, with pure elements left over, the same cells would give 4.82 J/m², or less if those elements reacted in turn"]}, "run_times": ["structure search with the learned potential PET-MAD, 3 runs (112 to 192 atoms): 1,056 to 1,186 s each on 16 vCPUs (AMD EPYC).", "r²SCAN relaxation in our DFT code, 3 runs (112 to 192 atoms): 101 to 465 s each on 16 vCPUs (Intel Xeon).", "r²SCAN single point in our DFT code (150 atoms): 741 s on 16 vCPUs (Intel Xeon).", "r²SCAN single point in our DFT code, 2 runs (112 to 192 atoms): 118 to 189 s each on 16 vCPUs (Intel Xeon)."]}